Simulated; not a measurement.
{"formula": "Y3ScO6", "space_group": "Ia-3", "property": "orbital make-up of the electronic states", "method": {"name": "r²SCAN, with Löwdin's projections of the states", "program": "our DFT code", "known_error": "In our tests on 61 crystals, our DFT code and VASP agreed within 0.05 eV on a centre and 1 point on a share nine times in ten, but another choice of orbitals often changes a share by 10 to 60% of itself, and typically moves a centre by 0.1 eV, or by 0.3 for an early metal's d and 0.7 for a metal's p."}, "notes": ["Our DFT code projects the states on free atoms' orbitals, made orthogonal by Löwdin's method, and our own script averages over energy, so counts and shares are approximate.", "A shell's centre is the mean energy of the middle 80% of its filled states, over all its element's atoms, and its marks are the means around their 10% and 90% points. Its count includes its share of the bonds, so a formally empty shell has one too.", "What a shell has below the lowest energy that is counted, as in the 2s bands of N, O and F, is left out, so its count can be short.", "Energies are from the valence-band top, and states are counted down to −12 eV. A shell may have gaps between its marks, so its centre is a mean and needn't be a level. Weight in a distant band can pull a mark far out, and the centre too.", "The shares of the highest filled and the lowest empty state are means over any states that are degenerate with them. Those within 0.3 eV can differ, since a flatter band nearby can outweigh that state.", "The d shells of Y and Sc are wide enough to take in part of the neighbours' states, so their weight in the filled states can be too high.", "The remaining notes are on the crystal's structure and ground state.", "The gap in r²SCAN is typically 20 to 30% too narrow, by our tests."], "caution": "Some of these results are doubtful; see the notes after them.", "values": {"filled_shells": {"Y 4d": {"electrons_per_atom": 1.2, "centre_eV": -2.0, "lower_mark_eV": -2.9, "upper_mark_eV": -0.8}, "Sc 3d": {"electrons_per_atom": 1.1, "centre_eV": -1.97, "lower_mark_eV": -2.8, "upper_mark_eV": -0.9}, "O 2p": {"electrons_per_atom": 5.0, "centre_eV": -1.45, "lower_mark_eV": -2.7, "upper_mark_eV": -0.3}}, "shares_within_0.3_eV_of_the_valence_band_top_percent": {"O 2p": 94, "Y 4d": 2, "Sc 3d": 1, "the rest": 3}, "shares_within_0.3_eV_of_the_conduction_band_bottom_percent": {"Y 4d": 27, "Sc 3d": 18, "O 2p": 13, "the rest": 41}, "shares_of_the_highest_filled_state_percent": {"O 2p": 97, "Y 4d": 1, "the rest": 2}, "shares_of_the_lowest_empty_state_percent": {"Y 4d": 26, "Sc 3d": 14, "O 2p": 11, "the rest": 49}}, "structure": {"cell": {"a": 10.421}, "sites": [["Y", "24d", 0.2856, 0, 0.25], ["Sc", "8a", 0, 0, 0], ["O", "48e", 0.0921, 0.1357, 0.6277]], "relaxed_in": "r²SCAN", "starting_structure": "an ordered model of a disordered alloy, made by putting other elements into a structure from the Materials Project or the Crystallography Open Database and relaxing it with the learned potential PET-OMat"}, "ground_state": {"method": "r²SCAN", "program": "our DFT code", "energy_above_hull_meV_per_atom": 29, "magnetic_order": "none"}, "notes_on_the_results": {"notes": ["The rest of the states lies in shells that aren't named, such as most elements' outer s, or in no orbital, as between the atoms. At the conduction-band bottom it is so large that the named shells are a poor description. Most metals' empty p shells aren't projected on, so their neighbours' counts and shares take in part of that weight.", "The remaining notes are on the crystal's structure and ground state.", "The crystal lies 29 meV per atom above another structure of this formula, one built by analogy with a form of Ho₃ScO₆, in space group R-3."]}, "run_times": {"this_property": ["Our DFT code, r²SCAN single point with density of states (40 atoms, 4×4×4 k-mesh, 8×8×8 k-mesh for the density of states): 42 s on 16 vCPUs (AMD EPYC)."]}}